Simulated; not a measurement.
{"formula": "KNbWO6", "space_group": "Ima2", "property": "spin–orbit splittings at the band edges", "method": {"name": "r²SCAN with spin–orbit coupling", "program": "dft", "known_error": "In our tests on 11 semiconductors with no atom heavier than tellurium, r²SCAN's split-off energies were typically 5% under the measured ones (in Carrier and Wei, arXiv:cond-mat/0403409), while its gaps are usually too narrow, and its spin splittings have had only one test against measurement (Sakano et al., arXiv:1205.3005)."}, "notes": ["The bands, and so the gap, were made self-consistent with spin–orbit coupling, with no atom moved.", "Coordinates of k are in the reciprocal axes of the conventional cell.", "The remaining notes are on the crystal's structure and ground state.", "In a wide-gap oxide of Ti, V, Nb, Ta, Mo or W, the gap in r²SCAN is typically 0 to 15% below the measured edge of absorption, by our tests.", "With spin–orbit coupling a gap in r²SCAN is usually too narrow, so it needn't be nearer the real one than the gap without."], "caution": "The crystal's structure or ground state is in some doubt; see the notes after the results.", "values": {"r²SCAN_gap_without_the_coupling_eV": 3.68, "r²SCAN_gap_with_the_coupling_eV": 3.57, "valence_top_at": "near k = (0.58, 0.33, 0.25)", "conduction_bottom_at": "near k = (0.58, 0, 0)", "valence_spin_splitting_meV": 3, "conduction_spin_splitting_meV": 180}, "structure": {"cell": {"a": 7.332, "b": 10.204, "c": 7.603}, "sites": [["K", "4b", 0.25, 0.1635, 0], ["Nb", "4a", 0, 0, 0.3838], ["W", "4b", 0.25, 0.7521, 0.6549], ["O", "4b", 0.25, 0.067, 0.3584], ["O", "4b", 0.25, 0.6815, 0.369], ["O", "8c", 0.0676, 0.6295, 0.6822], ["O", "8c", 0.0697, 0.63, 0.0498]], "relaxed_in": "r²SCAN", "starting_structure": "a calculated one from the Materials Project"}, "ground_state": {"method": "r²SCAN", "program": "dft", "energy_above_hull_meV_per_atom": 0, "magnetic_order": "none"}, "notes_on_the_results": {"notes": ["Without the coupling, neither edge is a threefold level that lies clear of the other bands, so no split-off energy is given.", "Spins at the valence edge: the band's two branches lie 2.9 meV apart. The edge is a valley away from the k-points at which time reversal makes them meet, so it has no linear coefficient.", "Spins at the conduction edge: the band's two branches lie 181 meV apart, with their spins along [0 1 0]. The edge is a valley away from the k-points at which time reversal makes them meet, so it has no linear coefficient. Of such points the band comes nearest to the edge at the zone-boundary point k = (0, 1, 0), 73 meV higher, near which its branches part by 2αk, with α of 0.30 eV Å along [0 1 0], 0.25 along [1 0 0], and next to nothing at right angles to both.", "The remaining notes are on the crystal's structure and ground state.", "The crystal's relaxation moved far from the starting structure."]}, "run_times": {"this_property": ["r²SCAN+SOC single point with band energies (18 atoms, 45 k-points, with a search for the band edges over many further k-points): 80 s on 16 vCPUs (Intel Xeon)."]}}